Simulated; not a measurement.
{"formula": "PbFeIO6", "space_group": "P312", "property": "refractive index and optical absorption", "method": {"name": "r²SCAN by independent particles, moved to HSE06's gap, without excitons, local fields, phonons or spin–orbit coupling", "program": "dft", "known_error": "We have no test on magnets, and in our tests on 54 other crystals with direct gaps over 1.2 eV, it missed the refractive index measured below the gap by 3% on average."}, "notes": ["The onsets share the error of HSE06's gap. In our tests on 44 magnetic insulators of 3d metals, HSE06 missed the measured gap, mostly an edge of absorption, by 0.7 eV on average, and was usually too wide.", "The remaining notes are on the crystal's structure and ground state.", "r²SCAN can choose the wrong magnetic order, or give one to a crystal that really has none."], "caution": "Some of these results are doubtful; see the notes after them.", "values": {"refractive_index_at_long_wavelengths": 2.07, "electronic_permittivity": 4.27, "refractive_index_at_589_nm": 2.14, "refractive_index_at_589_nm_by_polarisation": {"across c": 2.16, "along c": 2.11}, "birefringence_at_long_wavelengths": 0.042, "birefringence_at_589_nm": 0.046, "abbe_number": 17, "onset_of_direct_absorption_at_1_per_μm_eV": 3.0, "onset_above_band_gap_eV": 0.31, "onset_of_direct_absorption_at_10_per_μm_eV": 4.23, "direct_absorption_at_589_nm_per_μm": 0, "efficiency_of_an_ideal_solar_cell_0.5_μm_thick_by_direct_absorption_percent": 4.2}, "structure": {"cell": {"a": 5.225, "c": 5.367}, "sites": [["Pb", "1a", 0, 0, 0], ["Fe", "1d", "1/3", "2/3", 0.5], ["I", "1f", "2/3", "1/3", 0.5], ["O", "6l", 0.3889, 0.019, 0.7001]], "relaxed_in": "r²SCAN", "starting_structure": "a guess, made by putting other elements into another crystal's structure, and relaxing or resizing it with learned potentials"}, "ground_state": {"method": "r²SCAN", "program": "dft", "energy_above_hull_meV_per_atom": 0, "magnetic_order": "antiferromagnetic"}, "notes_on_the_results": {"notes": ["Every transition is moved up by 1.45 eV, which makes the least direct gap 2.86 eV, as in HSE06. The band gap in HSE06 is 2.69 eV, and without phonons nothing is absorbed between the two.", "The transition across r²SCAN's least direct gap is forbidden or nearly so: its Kane energy 2|p|²/m is under 0.01 eV. No transition at that point up to 3.0 eV higher has a mean Kane energy of 1 eV.", "Some polarisation reaches 1 per μm at 2.97 eV, and at 3.11 eV all of them do, a spread of 0.14 eV. By axis, it is first reached at 3.06 eV across c and 2.98 eV along c.", "Up to 10 eV, the mean ε₂, smoothed by 0.1 eV, has 5 peaks, of which the lowest in energy and the most prominent are 0.77 at 3.4 eV, 4.4 at 6.7 eV, 4.3 at 7.6 eV and 3.7 at 9.1 eV.", "Sunlight (AM1.5G) offers 4.1 mA/cm² above the band gap of 2.69 eV, of which a film 500 nm thick on a mirror, with no reflection at its front, absorbs 1.9 by direct transitions. With only the radiative loss of a perfect absorber with that gap, a film's efficiency would be 4.2%. That is as uncertain as the absorption near the edge.", "The shift exceeds the gap that it corrects, so the strength of the absorption near the edge is uncertain. Where that absorption is strong, the index is uncertain too, even at long wavelengths. In a magnet one shift for all transitions is crude, and those within an ion's own shell, which colour many such crystals, are missing. If p, d or f levels of Pb and I form a band edge, spin–orbit coupling mixes them, which can brighten a weak or forbidden transition, though not one that parity forbids, and can shrink the spread between polarisations.", "The order of its spins splits polarisations that the given structure makes alike, so the spread of the onsets is unsure, and the birefringence may owe something to that order.", "The remaining notes are on the crystal's structure and ground state.", "Without a U, the gap in r²SCAN of a compound with moments on an open d shell can be several times too narrow."]}, "run_times": {"this_property": ["HSE06 single point with band energies (36 atoms, 16 k-points, bands at 4 k-points, spin-polarised): 70 s on 32 vCPUs (AMD EPYC).", "r²SCAN single point with independent-particle optics (36 atoms, 96 k-points, 294 bands, k·p interpolation between the k-points, spin-polarised): 4.9 min on 16 vCPUs (Intel Xeon).", "r²SCAN single point with independent-particle optics (36 atoms, 96 k-points, 1 k-point for the optics, 66 empty bands, spin-polarised): 1.8 min on 16 vCPUs (Intel Xeon).", "Together these used 2.4 vCPU-hours."]}}